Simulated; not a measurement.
{"formula": "K6CaCl8", "space_group": "Fm-3m", "property": "refractive index and optical absorption", "method": {"name": "r²SCAN+rVV10 by independent particles, moved to HSE06's gap, without excitons, local fields, phonons or spin–orbit coupling", "program": "dft", "known_error": "In our tests on 54 crystals with direct gaps over 1.2 eV, it missed the refractive index measured below the gap by 3% on average, while Abbe numbers were about a quarter too high, and absorption near the edge was often only half the measured."}, "notes": ["The onsets rest on HSE06's gap, which is too narrow in such halides, and leave out excitons, which lower a real edge and so take back part of that error. In our tests on five, that gap lay from 1.5 eV under the measured edge of absorption to 0.3 above it.", "The remaining notes are on the crystal's structure and ground state.", "The gap of a halide in r²SCAN+rVV10 is typically 25 to 35% too narrow, by our tests."], "values": {"refractive_index_at_long_wavelengths": 1.53, "electronic_permittivity": 2.36, "refractive_index_at_589_nm": 1.55, "abbe_number": 50, "onset_of_direct_absorption_at_1_per_μm_eV": 6.7, "onset_above_band_gap_eV": 0.01, "onset_of_direct_absorption_at_10_per_μm_eV": 7.41, "direct_absorption_at_589_nm_per_μm": 0, "efficiency_of_an_ideal_solar_cell_0.5_μm_thick_by_direct_absorption_percent": 0.0}, "structure": {"cell": {"a": 12.403}, "sites": [["K", "24d", 0, 0.25, 0.25], ["Ca", "4a", 0, 0, 0], ["Cl", "8c", 0.25, 0.25, 0.25], ["Cl", "24e", 0.2213, 0, 0]], "relaxed_in": "r²SCAN+rVV10", "starting_structure": "a guess, made by putting other elements into another crystal's structure, and relaxing or resizing it with learned potentials"}, "ground_state": {"method": "r²SCAN+rVV10", "program": "dft", "energy_above_hull_meV_per_atom": 9, "magnetic_order": "none"}, "notes_on_the_results": {"notes": ["Every transition is moved up by 0.77 eV, which makes the least direct gap 6.70 eV, as in HSE06. That is also its band gap.", "The transition across r²SCAN+rVV10's least direct gap, at Γ, is allowed: its Kane energy 2|p|²/m is 6.41 eV, as a mean over polarisations. That is summed over the 3 transitions within about 0.03 eV of the lowest.", "Up to 14 eV, the mean ε₂, smoothed by 0.1 eV, has peaks of 2.6 at 8.2 eV, 3.7 at 9.6 eV and 3.2 at 12.1 eV."]}, "run_times": {"this_property": ["HSE06 single point with band energies (15 atoms, 16 k-points, bands at 2 k-points): 20 s on 16 vCPUs (Intel Xeon).", "r²SCAN+rVV10 single point with independent-particle optics (15 atoms, 4×4×4 k-mesh, 155 bands, k·p interpolation between the k-points): 72 s on 4 vCPUs (Intel Xeon).", "r²SCAN+rVV10 single point with independent-particle optics (15 atoms, 4×4×4 k-mesh, 1 k-point for the optics, 56 empty bands): 34 s on 4 vCPUs (Intel Xeon).", "Together these used 12 vCPU-minutes."]}}